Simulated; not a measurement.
{"formula": "Ti3S4", "space_group": "Cmmm", "property": "band gap", "method": {"name": "HSE06, without phonons or spin–orbit coupling", "program": "dft", "known_error": "In our tests HSE06 left no gap in two magnets that are measured to have one of about 1 eV or more."}, "notes": ["The calculation keeps the crystal's symmetry, so it could miss a gap that needs orbitals or charges to order, or atoms to pair.", "The remaining notes are on the crystal's structure and ground state.", "Without a U, r²SCAN can turn an insulating sulfide or selenide with moments into a metal, as r²SCAN did GaV₄S₈ in our tests, though most such metals had no gap in HSE06 either.", "r²SCAN can give a metal moments that are too large, or that the real one lacks, and can choose the wrong order."], "caution": "Some of these results are doubtful; see the notes after them.", "values": {"band_gap_eV": 0.0, "sizes_of_the_largest_moments_within_atomic_spheres_μB": {"Ti": 0.91}}, "structure": {"cell": {"a": 7.068, "b": 9.735, "c": 3.482}, "sites": [["Ti", "2a", 0, 0, 0], ["Ti", "4f", 0.25, 0.25, 0.5], ["S", "4h", 0.2469, 0, 0.5], ["S", "4i", 0, 0.2558, 0]], "relaxed_in": "r²SCAN", "starting_structure": "a calculated one from the Alexandria database"}, "ground_state": {"method": "r²SCAN", "program": "dft", "energy_above_hull_meV_per_atom": 75, "band_gap_eV": 0.0, "magnetic_order": "ferrimagnetic", "kind_of_order_is_decided_in_this_method": false}, "notes_on_the_results": {"notes": ["Neither spin has a gap at the Fermi level in HSE06.", "HSE06's state is the lower of two that were found with the d or f orbitals filled differently, by 2 meV per atom.", "The remaining notes are on the crystal's structure and ground state.", "The crystal lies 75 meV per atom above another structure of this formula, one built by analogy with a form of Ti₃Se₄, in space group P6_3/m.", "The magnetic order is undecided, since the lowest states are too close to rank with confidence. Its opposed Ti moments are equal, as in an antiferromagnet, and it counts as ferrimagnetic only because the cell that was calculated lacks the symmetry that relates their sites in the structure that is given.", "In its magnetic order, a distortion shifts atoms by up to 0.03 Å, which is averaged out in the structure that is given."]}, "run_times": {"this_property": ["HSE06 single point with band energies, 2 runs (14 atoms, 70 k-points, bands at 12 k-points, spin-polarised): 2.0 to 4.5 min each on 16 vCPUs (AMD EPYC).", "PBEsol+U single point, 2 runs (14 atoms, 15 k-points, spin-polarised): 9 to 16 s each on 4 vCPUs (AMD EPYC).", "PBEsol+U search for the lowest filling of the orbitals (14 atoms, 15 k-points, spin-polarised, light settings): 6.5 min on 4 vCPUs (AMD EPYC).", "Together these used 2.2 vCPU-hours."]}}